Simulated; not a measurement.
{"formula": "KNaSmTaO5", "space_group": "P4/nmm", "property": "point defect", "of": {"defect": "Er on Na's site"}, "method": {"name": "HSE06 supercell at one k-point, with the atoms held where r²SCAN left them after a search in PBEsol, and corrected for its size, with the 4f electrons of Er held in the core, as many as Er³⁺ has", "program": "VASP 6.6.1, with our DFT code for the band gap and the permittivities, and pydefect 0.10.1 for the correction", "known_error": "This sort of defect wasn't checked systematically, but donors' levels deeper than 0.1 eV were 0.3 eV from measured ones on average, and anion vacancies' 0.5 eV; any level at which the 4f shell of Er gains or loses an electron is missing, and so is any charge that needs one."}, "notes": ["Charges from +2 to 0 were calculated, in a supercell of 72 atoms whose images lie 11.4 Å apart. There, at one mean-value k-point, away from Γ, VASP relaxed nine defect structures with PBEsol, and then, with r²SCAN, the best at each charge that the defect held. A relaxation stops, often at its first step in the second functional, once it is predicted to gain under 4 meV more in the first or 8 meV in the second, and that gain is counted. One that runs out of steps may have up to 50 meV left. The size correction (after Kumagai and Oba) uses a static permittivity of 12.2 to 12.8 by axis.", "Only the nearest neighbours are listed, so longer bonds may be left out.", "In such a compound of Ta, HSE06's gap may be too wide as well as too narrow, and the levels' depths err with it.", "The remaining notes are on the crystal's structure and ground state.", "Sm is calculated as trivalent, with its 4f electrons held in the core, so their moment and levels are left out. Its PAW file is pslibrary's, regenerated with an added f projector that was set by agreement with VASP.", "Sm's empty 4f level may really lie below the conduction band, and narrow the gap.", "The gap in r²SCAN is usually too narrow, unless a real 4f level lies inside it.", "The ground state's values with spin–orbit coupling are our DFT code's without it, plus the changes that VASP finds in r²SCAN, since our DFT code can't add it with our PAW files that hold 4f electrons in the core."], "caution": "Some of these results are doubtful; see the notes after them.", "structure": {"origin_choice": 2, "cell": {"a": 5.691, "c": 8.226}, "sites": [["K", "2a", 0.75, 0.25, 0], ["Na", "2c", 0.25, 0.25, 0.2411], ["Sm", "2b", 0.75, 0.25, 0.5], ["Ta", "2c", 0.25, 0.25, 0.7407], ["O", "2c", 0.25, 0.25, 0.9649], ["O", "8j", 0.0187, 0.0187, 0.6693]], "relaxed_in": "r²SCAN", "starting_structure": "a calculated one from the Materials Project"}, "values": {"host_band_gap_eV": 5.08, "stable_charges": [2, 1, 0], "further_charges_may_be_stable": true, "transition_levels": [{"charges": "+2/+1", "above_valence_band_eV": 4.26, "below_conduction_band_eV": 0.82}, {"charges": "+1/0", "above_valence_band_eV": 4.61, "below_conduction_band_eV": 0.46}]}, "ground_state": {"method": "r²SCAN", "program": "our DFT code", "energy_above_hull_meV_per_atom": 0, "magnetic_order_without_4f_moments": "none"}, "notes_on_the_results": {"notes": ["VASP then ran HSE06 on three of the defect's structures and on the perfect cell, with the atoms held. Those are the states that were stable in r²SCAN or might become so, and the hybrid hasn't tested any other charge. The valence-band top is the perfect cell's highest level, moved by r²SCAN's step from its k-point to the true top, and the gap of 5.1 eV is HSE06's by our DFT code. These values leave out spin–orbit coupling, which hardly changes the ground state's gap. The 4f electrons of Sm are held in the core, so any band edge, level or trapping that they would bring is left out.", "As the Fermi level rises through the gap, the defect's charge goes from +2 to +1, then 0. (+2/+1) lies 4.26 eV above the valence-band top and 0.82 eV below the conduction-band bottom. (+1/0) lies 4.61 eV above the valence-band top and 0.46 eV below the conduction-band bottom. No negative state was found to be stable in the gap.", "Counting from the valence-band top, the study from r²SCAN's energies, in the same gap, has (+2/+1) at 4.14 eV; (+1/0) at 4.47 eV.", "At a charge of +2, it has 5 O at 2.14 to 2.17 Å, where Na had 5 O at 2.28 Å. At a charge of +1, with one unpaired electron and 49% of the atoms' spin on one Er and one Ta, it has 5 O at 2.17 to 2.24 Å, where Na had 5 O at 2.28 Å. At a charge of 0, it has 5 O at 2.16 to 2.27 Å, where Na had 5 O at 2.28 Å.", "The 4f electrons of Er are held in the core, so any band edge, level or trapping that they would bring is left out. No run was made at a negative charge, since the search stops where PBEsol shows no level of the defect's own for more electrons, so such a state isn't ruled out."]}, "run_times": {"this_property": ["Our DFT code, r²SCAN single point (18 atoms, 36 k-points): 11 s on 4 vCPUs (Intel Xeon).", "Our DFT code, HSE06 single point (18 atoms, 32 k-points): 41 s on 16 vCPUs (Intel Xeon).", "Our DFT code, r²SCAN single point with band energies (18 atoms, 64 k-points, bands at 4 k-points): 17 s on 4 vCPUs (Intel Xeon).", "Our DFT code, r²SCAN DFPT Γ-point phonons, permittivity and Born charges with their ground state (18 atoms, 36 k-points): 3.5 min on 16 vCPUs (AMD EPYC).", "pydefect, finite-size charge corrections, 9 runs: 2 to 3 s each on 4 vCPUs, summing to 20 s.", "Its runs, timed or not, include those on the perfect crystal, and the semilocal search for the defect's structures."]}}